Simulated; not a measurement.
{"formula": "ScMgRhIr", "space_group": "F-43m", "property": "optical response and colour of a metal", "method": {"name": "r²SCAN", "program": "dft", "known_error": "In our tests on 21 metals, its reflectance near 633 nm missed the measured one by 4 percentage points in the median, but by 19 to 28 in copper, TiN and AuAl₂, and in an earlier test by 38 in VN."}, "notes": ["The spectrum is that of independent particles, without local fields or spin–orbit coupling. The free electrons' damping isn't calculated, but taken as 0.1 eV. The transitions between bands are smeared by 0.1 eV, and their lifetimes, which would smooth peaks and dips, are left out.", "A reflectance is a flat surface's at normal incidence, and the colour is that of its mirror reflection in daylight. They and ε are means over polarisations. The film is free-standing and has that mean ε, and the sunlight is AM1.5G. The sphere is far smaller than the wavelength, and a value for a range is a mean over photon energy.", "The lowest plasmon is taken as the first energy at which ε₁ rises through zero with an ε₂ under 2, or under 5 if that zero is sharp. The strongest peak of energy loss can lie far higher. Over 8 eV ε₁ often grazes zero, so the plasmon can be many eV wide, and another zero could have counted. Its energy hasn't been tested against measurement."], "values": {"unscreened_plasma_energy_of_free_electrons_eV": 6.65, "lowest_plasmon_eV": 12.44, "interband_onset_eV": null, "reflectance_percent": {"450 nm": 42, "550 nm": 56, "633 nm": 59, "650 nm": 59}, "permittivity_at_633_nm": {"ε1": -6.2, "ε2": 15}, "interband_ε2": {"0.5 eV": 69, "0.75 eV": 17, "1 eV": 12, "1.25 eV": 17, "1.5 eV": 18, "2 eV": 14, "3 eV": 8.7, "5 eV": 13}, "plasmonic_quality_−ε1/ε2_at_633_nm": 0.42, "colour_CIELAB": {"L*": 79, "a*": -1, "b*": 13, "C*": 13}, "sunlight_absorbed_by_an_opaque_piece_percent": 36, "daylight_through_a_10_nm_film_percent": 34, "absorption_of_a_small_sphere_in_water_um2_per_um3": {"400 to 700 nm": 23, "700 to 1350 nm": 5.9}, "mean_interband_ε2_from_800_to_2500_nm": 21}, "structure": {"cell": {"a": 6.301}, "sites": [["Sc", "4a", 0, 0, 0], ["Mg", "4b", 0.5, 0.5, 0.5], ["Rh", "4c", 0.25, 0.25, 0.25], ["Ir", "4d", 0.75, 0.75, 0.75]], "relaxed_in": "r²SCAN", "starting_structure": "a calculated one from the Alexandria database"}, "ground_state": {"method": "r²SCAN", "program": "dft", "energy_above_hull_meV_per_atom": 9, "magnetic_order": "none"}, "notes_on_the_results": {"notes": ["The mean ε₁ first rises through zero at 2.89 eV, but with an ε₂ of 8.7 that is too damped to count as a plasmon. The lowest zero that is sharp, or has little loss, is the plasmon at 12.44 eV.", "Up to 8 eV, the mean ε₂ of the transitions between bands has local peaks of 76 at 0.4 eV, 19 at 1.4 eV and 15 at 4.4 eV. It is already over 1 at 0.3 eV, the lowest energy that is looked at, so no onset is given. A clear window, in which it stays under 1 just above the plasmon, is looked for only where the plasmon lies under 5 eV.", "Between 0.5 and 5 eV, a small sphere of it in water absorbs with its most prominent peak at 3.16 eV, where its cross-section for each volume is 33 μm² per μm³ and ε is 0.64 + 8.2i. By 5 eV that cross-section has risen further, to 43. The sphere's plasmon needs ε₁ near −3.5 and a small ε₂."]}, "run_times": {"this_property": ["r²SCAN single point with independent-particle optics (4 atoms, 1,024 k-points, 63 bands, k·p interpolation between the k-points): 27 s on 4 vCPUs (AMD EPYC)."]}}